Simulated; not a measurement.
{"formula": "TlUOBr4", "space_group": "C2/m", "property": "one free layer's structure and bands, and the energy to peel it off the crystal", "method": {"name": "r²SCAN+rVV10, with HSE06 for the gap that is marked so", "program": "dft", "known_error": "Layers with moments or a Hubbard U are all but untested against measurement, and in our tests of r²SCAN+rVV10 on others its exfoliation energies lay within the wide scatter of measurements for three crystals and 35% under the one measurement for a fourth, the gaps of 11 monolayers were on average a fifth narrower than tunnelling spectra give on a substrate (which itself narrows them), and the ionisation energies of three dichalcogenides were within 0.15 eV of the usual values on a substrate, so that with the narrow gaps their affinities came out 0.4 to 0.6 eV too large, while wide-gap BN's ionisation energy was 1.5 eV too small. Those tests were all without HSE06."}, "notes": ["The gap is called direct or indirect in the zone of the layer's magnetic cell.", "Here k is in the reciprocal vectors of the layer's cell.", "The f electrons may fill other orbitals in each run in HSE06 or with spin–orbit coupling, which isn't checked, so those gaps are less sure.", "The layer's other figures leave out spin–orbit coupling.", "The free layer keeps the order of spins that it has within the crystal, and no other was tried.", "The shortest contact between the crystal's layers is Br–Br.", "The layer was relaxed with about 14 Å of vacuum between its images, keeping its symmetry, and wasn't tested for distortions or unstable vibrations. Its cell is converged to about 0.3% by its stress, with any steps made between relaxations in fixed cells.", "The space group and the ground state are the bulk crystal's, as are the sizes of the errors in the later notes, though their warnings about the method hold for the layer too.", "The remaining notes are on the crystal's structure and ground state.", "A partly filled 5f shell has several states in r²SCAN, and a calculation can end in one that is up to 0.1 eV per atom above the lowest, with another gap and another ranking of the magnetic orders.", "The ground state's moments on uranium are the spins alone, without the orbital moments that spin–orbit coupling brings. The real moments on uranium, and their order, may be quite different, or they may vanish.", "r²SCAN puts the filled 5f levels of uranium too high and the empty ones too low, so the real gap may be much wider than r²SCAN's, as it was by 1.5 to 2 eV in our tests of three dioxides.", "With spin–orbit coupling a gap in r²SCAN+rVV10 is usually too narrow, so it needn't be nearer the real one than the gap without.", "r²SCAN+rVV10 can choose the wrong magnetic order, or give one to a crystal that really has none."], "caution": "Some of these results are doubtful; see the notes after them.", "values": {"exfoliation_energy_meV_per_Å2": 13.6, "exfoliation_energy_meV_per_atom": 63, "layer_band_gap_eV": 1.55, "layer_gap_is_direct": null, "layer_least_direct_gap_eV": 1.56, "layer_least_direct_gap_at": "Γ", "layer_band_gap_hse06_eV": 2.87, "layer_band_gap_with_spin_orbit_eV": 1.28, "layer_ionisation_energy_eV": 6.96, "layer_electron_affinity_eV": 5.41, "layer_magnetic_order": "antiferromagnetic", "layer_thickness_between_outermost_nuclei_Å": 3.8, "layer_strain_when_freed_percent": {"least": -0.7, "greatest": -0.1}, "layer_spacing_in_the_crystal_Å": 6.39, "shortest_contact_between_layers_Å": 3.86}, "structure": {"free_layer": {"layer_group_in_its_standard_setting": "pmmm", "cell": {"a": 8.207, "b": 8.891, "gamma": 117.48}, "columns": ["element", "x", "y", "height_Å", "moment_within_its_sphere_μB"], "atoms": [["Tl", 0.0, 0.0, 0.0, 0.0], ["Tl", 0.5, 0.0, 0.0, 0.0], ["U", 0.0, 0.5, 0.0, 0.94], ["U", 0.5, 0.5, 0.0, -0.94], ["O", 0.25, 0.5, 0.0, 0.0], ["O", 0.75, 0.5, 0.0, 0.0], ["Br", 0.1247, 0.7494, -1.9, -0.03], ["Br", 0.3753, 0.2506, -1.9, 0.03], ["Br", 0.6247, 0.7494, -1.9, 0.03], ["Br", 0.8753, 0.2506, -1.9, -0.03], ["Br", 0.1247, 0.7494, 1.9, -0.03], ["Br", 0.3753, 0.2506, 1.9, 0.03], ["Br", 0.6247, 0.7494, 1.9, 0.03], ["Br", 0.8753, 0.2506, 1.9, -0.03]], "relaxed_in": "r²SCAN+rVV10"}, "bulk_crystal": {"cell": {"a": 13.406, "b": 4.106, "c": 7.941, "beta": 107.49}, "sites": [["Tl", "2a", 0, 0, 0], ["U", "2d", 0, 0.5, 0.5], ["O", "2c", 0, 0, 0.5], ["Br", "4i", 0.3514, 0, 0.1764], ["Br", "4i", 0.3539, 0, 0.6767]], "relaxed_in": "r²SCAN+rVV10", "starting_structure": "a calculated one, made by putting other elements into a structure from the Materials Project or the Crystallography Open Database and relaxing it with the learned potential PET-OMat"}}, "ground_state": {"method": "r²SCAN+rVV10", "program": "dft", "energy_above_hull_meV_per_atom": 0, "magnetic_order": "antiferromagnetic"}, "notes_on_the_results": {"notes": ["The layer's gap comes out indirect, with its valence top at k = (0, 0.5) and its conduction bottom at Γ, but by under 0.1 eV, too little for the method to settle.", "In HSE06, by the DFT code, at the same positions and without spin–orbit coupling, the layer's gap is 2.87 eV. The crystal's gap in HSE06 is 2.74 eV.", "In the DFT code's r²SCAN+rVV10, the layer's gap is 1.28 eV with spin–orbit coupling and 1.55 eV without. The run with the coupling was started with the spins along the layer's normal.", "The cell given is the layer's magnetic one, with 2 times the area of its chemical cell.", "The layer keeps about the crystal's gap, which suggests that its f electrons fill the same orbitals. If they don't, the exfoliation energy may be far off."]}, "run_times": {"this_property": ["r²SCAN+rVV10 single point, 3 runs (14 atoms, 45 k-points, spin-polarised): 8 to 15 s each on 16 vCPUs, summing to 32 s.", "r²SCAN+rVV10 single point, 2 runs (14 atoms, 9 k-points, spin-polarised, cell with vacuum): 18 to 64 s each on 4 vCPUs.", "r²SCAN+rVV10 relaxation in a fixed cell, 4 runs (14 atoms, 9 k-points, spin-polarised, cell with vacuum): from 13 s (3 steps) to 28 s (4 steps) on 16 vCPUs, summing to 76 s.", "r²SCAN+rVV10 single point with band energies, 5 runs (14 atoms, spin-polarised, cell with vacuum): from 12 s (9 k-points, bands at 18 k-points) to 20 s (9 k-points, bands at 24 k-points) on 16 vCPUs (AMD EPYC), summing to 77 s.", "HSE06 single point with band energies, 2 runs (14 atoms, 4 k-points, bands at 1 k-point, spin-polarised, cell with vacuum): 4.4 to 5.7 min each on 32 vCPUs (Intel Xeon).", "HSE06 single point with band energies, 2 runs (14 atoms, 3×3×3 k-mesh, bands at 3 k-points, spin-polarised): 6.5 to 9.7 min each on 16 vCPUs.", "PBEsol+U single point, 4 runs (14 atoms, spin-polarised): from 13 s to 25 s (both of those: 3 k-points, cell with vacuum) on 4 vCPUs (AMD EPYC), summing to 71 s.", "PBEsol+U search for the lowest filling of the orbitals, 2 runs (14 atoms, spin-polarised, light settings): 24 s (3 k-points, cell with vacuum) and 42 s (8 k-points) on 4 vCPUs (AMD EPYC).", "r²SCAN+rVV10+SOC single point with band energies, 2 runs (14 atoms, 12 k-points, cell with vacuum): 41 s (with a search for the band edges over many further k-points) and 43 s (bands at 10 k-points) on 16 vCPUs (AMD EPYC).", "Together these used 11 vCPU-hours."]}}